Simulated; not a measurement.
{"formula": "TiS2", "space_group": "R-3m", "property": "point defect", "of": {"defect": "N on S's site"}, "method": {"name": "r²SCAN+rVV10 supercell at one k-point, searched from several starting structures in PBEsol, corrected for its size, and set against HSE06's band edges", "program": "VASP 6.6.1, with our DFT code for the band edges and the permittivity, and pydefect 0.10.1 for the correction", "known_error": "Twenty-four acceptors' levels were 0.26 eV from measured ones on average, and mostly too deep; formation energies were 0.5 eV off for Schottky and Frenkel pairs, nearly all in halides, and a like calculation of neutral oxygen vacancies was 0.8 eV off."}, "notes": ["Charges from +1 to −1 were calculated, in a supercell of 48 atoms whose images lie 10.1 Å apart. There, at one mean-value k-point, away from Γ, VASP relaxed eight defect structures with PBEsol, and then, with r²SCAN+rVV10, the best at each charge that the defect held. A relaxation stops, often at its first step in the second functional, once it is predicted to gain under 4 meV more in the first or 8 meV in the second, and that gain is counted. One that runs out of steps may have up to 50 meV left. The size correction (after Kumagai and Oba) uses a static permittivity of 6 to 130 by axis.", "N₂ is taken as no richer than at 1000 K and 1 bar, and all else is at 0 K.", "Only the nearest neighbours are listed, so longer bonds may be left out."], "caution": "Some of these results are doubtful; see the notes after them.", "structure": {"cell": {"a": 3.41, "c": 18.91}, "sites": [["Ti", "3a", 0, 0, 0], ["S", "6c", 0, 0, 0.4076]], "relaxed_in": "r²SCAN+rVV10", "starting_structure": "a calculated one from the Materials Project"}, "values": {"host_band_gap_eV": 0.66, "stable_charges": [0, -1], "transition_levels": [{"charges": "0/-1", "above_valence_band_eV": 0.0, "below_conduction_band_eV": 0.65, "kind": "shallow acceptor"}], "formation_energy_with_fermi_level_at_valence_band_top_eV": {"0": 1.89, "-1": 1.89}, "formation_energy_with_fermi_level_in_mid_gap_eV": 1.57, "growth_for_these_energies": {"favours_the_defect": "most", "chemical_potentials_from_elements_at_0_K_eV": {"N": -1.03, "S": -0.2}, "in_equilibrium_with": ["N₂ gas at 1000 K and 1 bar", "solid Ti₁₃S₂₄ from the Materials Project"]}}, "ground_state": {"method": "r²SCAN+rVV10", "program": "our DFT code", "energy_above_hull_meV_per_atom": 27, "magnetic_order": "none"}, "notes_on_the_results": {"notes": ["Aligned by the mean electrostatic potential, HSE06's valence-band top lies 0.19 eV below r²SCAN+rVV10's, and its conduction-band bottom 0.31 eV above r²SCAN+rVV10's, whose gap is 0.16 eV with the supercell's settings. Unless it is said below, a deep level stays put while those edges move, so its depth changes by that edge's shift.", "The level (0/−1) is shallow: no deeper state of its hole was found by a search that began in PBEsol, and a hydrogen-like model with a calculated band mass of 0.26 free-electron masses binds it by under 0.01 eV.", "At a charge of −1, it has 3 Ti at 1.92 Å, where S had 3 Ti at 2.42 Å, and lies 0.6 Å off the site.", "With the Fermi level at the valence-band top, the formation energy is 2.79 eV at a charge of +1. By these runs that charge is never stable, and in a larger cell the defect may not keep it.", "The remaining notes are on the crystal's structure and ground state.", "The crystal's relaxation moved far from the starting structure.", "The crystal lies 27 meV per atom above another structure of this formula, one from the Materials Project in space group P-3m1.", "In r²SCAN+rVV10, a gap as narrow as this crystal's is often half the real one, or less."]}, "run_times": {"this_property": ["Our DFT code, r²SCAN single point, 2 runs (3 atoms): 5 s (196 k-points) and 6 s (722 k-points) on 4 vCPUs (AMD EPYC).", "Our DFT code, r²SCAN single point with band energies, 3 runs (3 atoms, 432 k-points): from 5 s (bands at 8 k-points) to 7 s (bands at 214 k-points) on 4 vCPUs (AMD EPYC), summing to 17 s.", "Our DFT code, HSE06 single point with band energies (3 atoms, 256 k-points, bands at 1 k-point): 15 s on 16 vCPUs (AMD EPYC).", "Our DFT code, HSE06 single point (3 atoms, 256 k-points): 9 s on 16 vCPUs (AMD EPYC).", "Our DFT code, r²SCAN DFPT Γ-point phonons, permittivity and Born charges with their ground state (3 atoms, 722 k-points, 3,136-point k-mesh for the density and further k-points of its own for the field's response): 26 s on 16 vCPUs (AMD EPYC).", "pydefect, finite-size charge corrections, 7 runs: 3 to 4 s each on 4 vCPUs (AMD EPYC), summing to 26 s.", "Its runs, timed or not, include those on the perfect crystal, and any on an element, but not those behind its hull of competing phases."]}}